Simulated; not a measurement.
{"material": "amorphous Al₅₀Ba₂₄Hf₁₈La₈ oxynitride with 22% N", "nominal_atomic_percent": {"Al": 21.51, "Ba": 10.33, "Hf": 7.74, "La": 3.44, "N": 12.53, "O": 44.44}, "how_its_cells_were_made": "The learned potential PET-MAD-S 1.6 cooled 6 melts of about 99 atoms (starting temperature 3500 to 4500 K) at 76 to 99 K/ps, with its pressure corrected to DFT's, to 45% of their starting temperature, and then to 300 K in a few ps. VASP, in r²SCAN+rVV10 without spin, then relaxed each glass's atoms and volume at 0 K. Springs kept the hot anions from pairing. So fast a quench leaves more disorder than a real glass has, and the composition may really crystallise or unmix.", "cell": "Number 4 of 6. One cell's values scatter about the glass's.", "atoms_in_the_cell": {"Al": 22, "Ba": 10, "Hf": 8, "La": 3, "N": 13, "O": 44}, "structure": {"method": "A learned potential's quench, last relaxed in r²SCAN+rVV10 by our DFT code.", "cubic_cell_side_angstrom": 11.415, "positions_angstrom": {"Al": [[6.61, 1.35, 5.24], [0.91, 8.16, 4.81], [6.06, 5.63, 9.04], [3.88, 0.89, 1.84], [1.39, 9.14, 9.25], [7.15, 10.13, 6.39], [4.85, 3.75, 5.84], [8.9, 5.23, 9.74], [3.62, 1.49, 4.83], [9.55, 0.82, 6.19], [6.57, 7.57, 10.59], [4.27, 7.17, 1.43], [9.97, 0.24, 3.06], [11.07, 11.05, 8.94], [4.78, 9.08, 8.62], [7.2, 10.38, 3.34], [11.09, 2.72, 2.28], [3.74, 3.85, 8.81], [10.08, 9.32, 7.15], [2.64, 3.25, 2.94], [2.61, 6.08, 6.84], [7.03, 1.35, 1.7]], "Ba": [[1.65, 9.21, 1.37], [0.1, 5.9, 1.47], [0.32, 3.28, 5.44], [7.47, 11.38, 9.14], [6.38, 7.1, 6.09], [0.63, 4.56, 9.51], [3.38, 0.51, 7.96], [8.13, 4.33, 3.46], [4.09, 9.51, 4.63], [9.34, 9.78, 0.39]], "Hf": [[3.26, 7.08, 9.88], [5.25, 10.16, 0.34], [8.1, 3.69, 7.02], [10.47, 6.3, 6.76], [9.57, 8.26, 3.7], [1.07, 0.25, 4.1], [6.89, 7.52, 2.41], [3.39, 5.99, 3.95]], "La": [[1.62, 1.24, 11.17], [9.22, 2.45, 11.2], [5.08, 4.25, 0.73]], "N": [[10.62, 0.74, 4.7], [10.64, 8.16, 5.8], [5.27, 6.33, 3.05], [7.75, 0.43, 6.34], [2.99, 8.68, 8.49], [6.11, 9.4, 2.18], [2.33, 7.14, 5.35], [9.0, 10.11, 3.07], [5.34, 7.36, 9.23], [2.92, 5.52, 8.59], [1.33, 10.98, 9.59], [6.67, 3.18, 5.59], [3.78, 3.25, 4.36]], "O": [[5.47, 0.69, 1.24], [6.77, 9.53, 4.8], [3.28, 0.43, 3.4], [10.63, 4.18, 3.1], [8.44, 3.61, 9.11], [4.98, 0.7, 5.54], [11.02, 9.16, 8.69], [3.53, 5.97, 0.29], [2.2, 4.91, 2.76], [1.5, 9.78, 4.48], [7.88, 0.54, 0.39], [8.0, 7.06, 4.14], [0.09, 2.84, 0.56], [4.08, 8.54, 0.25], [6.07, 6.8, 0.69], [3.4, 2.56, 1.47], [9.93, 6.08, 8.59], [7.05, 3.08, 1.35], [4.23, 3.04, 7.35], [0.04, 7.79, 3.25], [5.19, 4.29, 9.81], [7.48, 6.14, 10.06], [1.18, 2.25, 3.12], [10.02, 0.52, 10.01], [3.05, 7.62, 2.67], [0.79, 5.42, 6.89], [0.15, 11.26, 2.22], [5.05, 10.52, 9.72], [8.94, 7.56, 1.83], [9.24, 5.02, 5.95], [9.71, 2.47, 6.82], [3.24, 11.14, 0.72], [7.0, 0.79, 3.44], [5.62, 9.64, 7.18], [1.37, 7.8, 10.5], [9.57, 1.76, 2.21], [7.04, 9.21, 10.86], [2.63, 2.72, 9.65], [4.18, 5.45, 5.94], [8.34, 9.16, 7.28], [6.81, 5.19, 7.57], [9.88, 4.83, 11.1], [10.38, 11.1, 7.3], [2.1, 1.12, 5.67]]}}, "density": {"method": "The volume that VASP's r²SCAN+rVV10 gave after the learned potential's quench.", "known_error": "It was 4% from the measured density (root mean square) in 45 oxide glasses and dense films.", "g_per_cm3": 5.24}, "thermal_conductivity": {"method": "Calculated by the harmonic theory of Allen and Feldman, in r²SCAN+rVV10 without spin, by our plane-wave PAW DFT code. That relaxed the cell's atoms again at its volume, to 0.003 eV/Å, and found its force constants by perturbation theory, at 500 eV and Γ. They were interpolated to 4×4×4 wavevectors, with the long-ranged forces of the Born charges. A mode's diffusivity sums its couplings to the others by the heat flux, and we gave that sum's delta function a Gaussian's standard deviation of 1.2 meV, which is four spacings of the lower half of the modes. The modes have Bose–Einstein statistics, and the structure is frozen at every temperature. Anharmonicity, the long free paths of sound waves, any electrons' heat and a film's interfaces are left out.", "known_error": "It usually reads low, and it failed its check on films. For about 55 bulk oxide glasses at room temperature, it gave a median 0.8 of the measured value, and 0.65 to 1.1 for eight in ten. About a quarter of those were measured as diffusivities, which we multiplied by our own heat capacities. For 19 oxide and nitride films the median was 0.8 too, but that range was 0.5 to 1.6, and it predicted the changes between one laboratory's films no better than assuming none. In–Zn and In–Ga–Zn oxides read 0.45 to 0.75, and no oxide of Hf or Zr could be checked. Other temperatures are nearly unchecked, and the cold values can be much lower still, as Si₃N₄'s was at 100 K.", "at_300_k_w_per_m_k": 0.597, "along_x_y_and_z_at_300_k_w_per_m_k": [0.648, 0.566, 0.578], "by_temperature_w_per_m_k": {"100 K": 0.304, "150 K": 0.412, "200 K": 0.493, "250 K": 0.553, "300 K": 0.597, "400 K": 0.655, "500 K": 0.688, "600 K": 0.708}}, "dielectric_response": {"method": "Perturbation theory in r²SCAN+rVV10 by our DFT code, on a shifted 2×2×2 mesh, with the ions' part from the harmonic modes at Γ. One soft mode can dominate that part in a cell.", "known_error": "These weren't themselves checked against measurements. In 356 oxide cells both constants were a median 2% above those of a method in VASP, whose static constant erred by about 25% against measured oxides. That one was 1.6 to 1.8 times too high for five of nine films with much La or Zr, and only 0.4 to 0.6 of the four highest measured constants, those of Nb₂O₅, SrTa₂O₆, LaLuO₃ and a bismuth borate.", "electronic_dielectric_constant": 3.66, "static_dielectric_constant": 13.2, "mean_born_charges_e": {"Al": 2.58, "Ba": 2.7, "Hf": 4.14, "La": 4.01, "N": -2.5, "O": -2.19}}, "run_times": ["r²SCAN+rVV10 relaxation, perturbation theory with a field and Allen–Feldman sums in our DFT code (100 atoms): 581 s on 16 vCPUs (AMD EPYC)."]}